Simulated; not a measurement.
{"formula": "LaTa2Fe9", "space_group": "R-3m", "property": "magnetic moments under pressure", "method": {"name": "r²SCAN, from cells of slightly less and more volume with the shape and atoms relaxed, at 0 K", "program": "dft", "known_error": "In our tests of r²SCAN on three strongly magnetic metals, the net moment's fall with pressure was within 12% of the measured one in two of them, but three times too small in YFe₂, and in 29 crystals whose d ln m/d ln V was 1 or more, another meta-GGA found no magnetic order in half, and typically differed by a factor of two in the rest."}, "notes": ["The values leave out spin–orbit coupling.", "The remaining notes are on the crystal's structure and ground state.", "r²SCAN puts the magnetic metals Cr, Fe and Co too low in energy beside many of their compounds, so one that has been made can seem unstable, most of all where that element is among its competing phases.", "The magnetic orders were compared without spin–orbit coupling, which is strong on Ta, and can change which is lowest.", "r²SCAN can give a metal moments that are too large, or that the real one lacks, and can choose the wrong order."], "structure": {"cell": {"a": 4.976, "c": 23.97}, "sites": [["La", "3a", 0, 0, 0], ["Ta", "6c", 0, 0, 0.1452], ["Fe", "3b", 0, 0, 0.5], ["Fe", "6c", 0, 0, 0.3331], ["Fe", "18h", 0.1652, 0.8348, 0.2459]], "relaxed_in": "r²SCAN", "starting_structure": "a guess, made by putting other elements into a known structure and scaling its cell"}, "values": {"log_moment_slope_with_log_volume": 1.01, "hydrostatic_bulk_modulus_GPa": 149}, "ground_state": {"method": "r²SCAN", "program": "dft", "energy_above_hull_meV_per_atom": 84, "magnetic_order": "ferrimagnetic"}, "notes_on_the_results": {"notes": ["With 2% less and more volume (steps of 0.02 in ln V), and the shape and atoms relaxed, in the same magnetic order, the pressure changes by +3.11 and −2.84 GPa, which is a bulk modulus of 149 GPa. Each 1% of volume changes a by 0.34% and c by 0.33%.", "The integral of the spin density's size, which is 2.25 μB per atom, changes by −2.03% when squeezed and by +2.00% when stretched, so d ln m/d ln V is 1.01. The net moment changes by −0.236 and +0.231 μB per formula unit."]}, "run_times": {"this_property": ["r²SCAN relaxation in a fixed cell, 5 runs (12 atoms, 500 k-points, spin-polarised): from 16 s (1 step) to 56 s (3 steps) on 16 vCPUs (Intel Xeon), summing to 3.3 min."]}}